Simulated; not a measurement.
{"formula": "Cu12ZnAl3", "space_group": "P4/mmm", "property": "optical response and colour of a metal", "method": {"name": "r²SCAN", "program": "dft", "known_error": "In our tests on 21 metals, its reflectance near 633 nm missed the measured one by 4 percentage points in the median, but by 19 to 28 in copper, TiN and AuAl₂, and in an earlier test by 38 in VN."}, "notes": ["The spectrum is that of independent particles, without local fields or spin–orbit coupling. The free electrons' damping isn't calculated, but taken as 0.1 eV. The transitions between bands are smeared by 0.1 eV, and their lifetimes, which would smooth peaks and dips, are left out.", "A reflectance is a flat surface's at normal incidence, and the colour is that of its mirror reflection in daylight. They and ε are means over polarisations. The film is free-standing and has that mean ε, and the sunlight is AM1.5G. The sphere is far smaller than the wavelength, and a value for a range is a mean over photon energy. The dip is the lowest clear local minimum from 390 to 750 nm, and its place is only rough.", "r²SCAN puts the filled d bands of Cu too high, so any transitions from them begin too low, in a true metal by some tenths of an eV.", "The lowest plasmon is taken as the first energy at which ε₁ rises through zero with an ε₂ under 2, or under 5 if that zero is sharp. The strongest peak of energy loss can lie far higher. Over 8 eV ε₁ often grazes zero, so the plasmon can be many eV wide, and another zero could have counted. Its energy hasn't been tested against measurement."], "structure": {"cell": {"a": 3.647, "c": 14.475}, "sites": [["Cu", "1a", 0, 0, 0], ["Cu", "1b", 0, 0, 0.5], ["Cu", "2g", 0, 0, 0.2492], ["Cu", "4i", 0, 0.5, 0.1246], ["Cu", "4i", 0, 0.5, 0.3745], ["Zn", "1c", 0.5, 0.5, 0], ["Al", "1d", 0.5, 0.5, 0.5], ["Al", "2h", 0.5, 0.5, 0.2491]], "relaxed_in": "r²SCAN", "starting_structure": "a calculated one from the Alexandria database"}, "values": {"unscreened_plasma_energy_of_free_electrons_eV": 8.34, "least_unscreened_plasma_energy_over_polarisations_eV": 8.07, "polarisation_of_plasmon_and_onset": "none, as they are those of the mean ε", "lowest_plasmon_eV": 13.2, "interband_onset_eV": null, "reflectance_percent": {"450 nm": 49, "550 nm": 48, "633 nm": 89, "650 nm": 91}, "permittivity_at_633_nm": {"ε1": -12, "ε2": 2.4}, "dip_in_reflectance": {"wavelength_nm": 520, "reflectance_percent": 39}, "interband_ε2": {"0.5 eV": 53, "0.75 eV": 15, "1 eV": 6.3, "1.25 eV": 3.6, "1.5 eV": 2.3, "2 eV": 1.7, "3 eV": 11, "5 eV": 6.4}, "plasmonic_quality_−ε1/ε2_at_633_nm": 4.7, "colour_CIELAB": {"L*": 81, "a*": 25, "b*": 10, "C*": 27}, "sunlight_absorbed_by_an_opaque_piece_percent": 20, "daylight_through_a_10_nm_film_percent": 56, "width_of_hyperbolic_range_eV": 0.0, "absorption_of_a_small_sphere_in_water_um2_per_um3": {"400 to 700 nm": 25, "700 to 1350 nm": 0.79}, "mean_interband_ε2_from_800_to_2500_nm": 12}, "ground_state": {"method": "r²SCAN", "program": "dft", "energy_above_hull_meV_per_atom": 8, "magnetic_order": "none"}, "notes_on_the_results": {"notes": ["The free electrons' plasma energy is 8.34 eV (8.5 across c and 8.1 along c). With the transitions between bands, the lowest plasmon lies at 13.20 eV, where the mean ε₁ rises through zero and ε₂, with the free electrons' part, is 1.5.", "Up to 8 eV, the mean ε₂ of the transitions between bands has a local peak of 12 at 2.9 eV. It is already over 1 at 0.3 eV, the lowest energy that is looked at, so no onset is given. A clear window, in which it stays under 1 just above the plasmon, is looked for only where the plasmon lies under 5 eV.", "Between 0.5 and 5 eV, a small sphere of it in water absorbs with its most prominent peak at 2.20 eV, where its cross-section for each volume is 55 μm² per μm³ and ε is −4.7 + 3.9i for the polarisation that absorbs most. By 5 eV that cross-section has risen further, to 75. The sphere's plasmon needs ε₁ near −3.5 and a small ε₂."]}, "run_times": {"this_property": ["r²SCAN single point with independent-particle optics (16 atoms, 288 k-points, 191 bands, k·p interpolation between the k-points): 1.8 min on 4 vCPUs (Intel Xeon)."]}}